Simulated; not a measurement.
{"formula": "TiMnPt6", "space_group": "P6_3/mmc", "property": "relaxed structure and formation energy", "method": {"name": "r²SCAN", "program": "our DFT code", "known_error": "On magnetic metals in our tests, it missed measured formation enthalpies by 0.08 eV per atom and volumes by 2% on average. Its competing phases and elements may have used any of our builds. Put on one zero, their energies agreed within 0.13 meV per atom in nine of ten, but about one magnetic run in fifty ended in another state."}, "notes": ["A learned potential took the relaxation's first steps, and DFT finished it. No distortion of lower symmetry was looked for, except any that an order of spins or orbitals brings, so the crystal may be unstable against one.", "The values with spin–orbit coupling rest on a further run, with no atom moved and the spins started along c. All the others leave it out. In our tests on six compounds, our DFT code and VASP differed by 0.01 eV per atom on average in the coupling's effect on the formation energy.", "The hull is built from a list of measured and predicted phases of these elements, in the same method. Most of those were relaxed by a learned potential and then loosely by DFT, which in a few left the potential's cell as it was.", "In our tests the cohesive energies of 22 transition metals missed by 0.4 eV per atom on average, and a compound carries its elements' errors in proportion.", "The states at the Fermi level are averaged over about 0.1 eV.", "A label such as Pt1 counts that element's sites, in the structure's order.", "The formation energy is relative to ω-Ti (lower in r²SCAN than its usual form), antiferromagnetic δ-Mn (lower in r²SCAN than its usual form) and fcc Pt.", "r²SCAN can give a metal moments that are too large, or that the real one lacks, and can choose the wrong order."], "values": {"formation_energy_eV_per_atom": -0.705, "energy_above_hull_meV_per_atom": 43, "cohesive_energy_eV_per_atom": 5.95, "band_gap_eV": 0.0, "states_at_fermi_level_per_eV_per_atom": 0.8, "unenhanced_sommerfeld_coefficient_mJ_per_K2_per_mol_of_atoms": 1.89, "density_g_per_cm3": 17.59, "volume_Å3_per_atom": 15.03, "magnetic_order": "antiferromagnetic", "kind_of_order_is_decided_in_this_method": true, "net_moment_μB_per_formula_unit": 0.0, "formation_energy_with_spin_orbit_eV_per_atom": -0.683, "band_gap_with_spin_orbit_eV": 0.0, "states_at_fermi_level_with_spin_orbit_per_eV_per_atom": 0.81, "dimensions_of_bonding": 3, "is_polar": false, "nearest_neighbours_Å": {"Pt–Pt": 2.75, "Mn–Pt": 2.77, "Ti–Pt": 2.77}, "neighbours": {"Ti": "12 Pt (6 at 2.77 and 6 at 2.78 Å) [cuboctahedron]", "Mn": "12 Pt at 2.77 Å [anticuboctahedron]", "Pt1": "2 Ti at 2.77 Å, 8 Pt at 2.77 Å and 2 Mn at 2.77 Å [cuboctahedron]", "Pt2": "8 Pt (2 at 2.75, 4 at 2.77 and 2 at 2.78 Å), 2 Mn at 2.77 Å and 2 Ti at 2.78 Å [anticuboctahedron]"}, "shortest_distances_of_other_pairs_Å": {"Ti–Mn": 3.92}, "lowest_mixture_of_other_formulas": [{"formula": "Ti2MnPt9", "space_group": "P4/mmm", "share_of_atoms": 0.6, "formation_energy_eV_per_atom": -0.813, "structure_is_from": "Alexandria"}, {"formula": "TiMn3Pt12", "space_group": "P4/mmm", "share_of_atoms": 0.4, "formation_energy_eV_per_atom": -0.629, "structure_is_from": "Alexandria"}], "energy_above_that_mixture_meV_per_atom": 34}, "structure": {"cell": {"a": 5.53, "c": 9.077}, "sites": [["Ti", "2a", 0, 0, 0], ["Mn", "2c", "1/3", "2/3", 0.25], ["Pt", "6g", 0.5, 0, 0], ["Pt", "6h", 0.8322, 0.6644, 0.25]], "relaxed_in": "r²SCAN", "before_relaxation": {"source": "a calculated one, made by putting other elements into a structure from the Materials Project or the Crystallography Open Database and relaxing it with the learned potential PET-OMat", "space_group": "P6_3/mmc", "cell": {"a": 5.584, "c": 9.04}, "sites": [["Ti", "2a", 0, 0, 0], ["Mn", "2c", "1/3", "2/3", 0.25], ["Pt", "6g", 0.5, 0, 0], ["Pt", "6h", 0.8332, 0.6664, 0.25]]}}, "notes_on_the_results": {"notes": ["The crystal lies 43 meV per atom above another structure of this formula, one from Alexandria in space group P4/mmm. That structure has a formation energy of −0.748 eV per atom and 15.0 Å³ per atom, and is listed with 8 atoms in its primitive cell. On its own mesh of k-points, that structure's gap is zero in r²SCAN."]}, "run_times": {"relaxation_and_ground_state": ["The learned potential PET-OMat, first guess at the structure, which DFT may not use (16 atoms): 9 s on 4 vCPUs (AMD EPYC).", "Our DFT code, r²SCAN single point, 6 runs (16 atoms, spin-polarised): from 9 s (48 k-points) to 41 s (288 k-points, light settings) on 4 vCPUs, summing to 2.9 min.", "Our DFT code, r²SCAN single point, 5 runs (spin-polarised): from 23 s (16 atoms, 486 k-points) to 44 s (32 atoms, 120 k-points, light settings) on 16 vCPUs, summing to 2.5 min.", "Our DFT code, r²SCAN single point, 2 runs (32 atoms, spin-polarised): 4 s (120 k-points, light settings) and 5 s (180 k-points) on one H100 GPU.", "Our DFT code, r²SCAN relaxation (16 atoms, 245 k-points, spin-polarised, 4 steps): 15 s on 16 vCPUs (AMD EPYC).", "Our DFT code, r²SCAN relaxation (32 atoms, 90 k-points, spin-polarised, 5 steps): 5 s on one H100 GPU.", "Our DFT code, r²SCAN single point with band energies (32 atoms, 180 k-points, bands at 120 k-points, spin-polarised): 4.2 min on 16 vCPUs (AMD EPYC).", "Our DFT code, r²SCAN single point with density of states (32 atoms, 54 k-points, 432-point k-mesh for the density of states, spin-polarised): 80 s on 16 vCPUs (Intel Xeon).", "Our DFT code, r²SCAN+SOC single point with density of states (32 atoms, 54 k-points, 432-point k-mesh for the density of states): 12 s on one H100 GPU.", "Together these used 2.4 vCPU-hours and 26 s of an H100."]}}